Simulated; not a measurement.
{"formula": "Ce3Ga3Ge2O10S3", "space_group": "C2", "property": "a calculation that gave no result", "of": "the band gap in LAK, TASK, mTASK or HLE17, semilocal stand-ins for a hybrid", "method": {"name": "a meta-GGA made for gaps, starting from the crystal as relaxed in r²SCAN", "program": "VASP 6.6.1", "settings": {"functional": "HLE17"}, "in_general": "Each meta-GGA is self-consistent on the ground state's structure and magnetic order, without spin–orbit coupling. Against measured gaps, our mean signed errors for s–p semiconductors and for insulators over 4.5 eV were: TASK +0.1 and −0.5 eV, mTASK +0.4 and +0.5, LAK −0.2 and −2.4, HLE17 −0.3 and −1.7, and r²SCAN −0.6 and −2.5. All were low for oxides with empty d shells, and TASK averaged −0.7 in oxides and fluorides. VASP gives the levels, and our own scripts find the band edges. Any check in GPAW calls Libxc through a wrapper of our own for LAK and HLE17, and makes some of its PAW files afresh.", "caveats": ["The starting structure is from Yan et al., Dalton Transactions, 2025, doi:10.1039/d5dt01100k."]}, "notes": ["Its times may leave out other runs that it had begun."], "structure": {"cell": {"a": 22.955, "b": 10.11, "c": 14.842, "beta": 130.25}, "sites": [["Ce", "4c", 0.0085, 0, 0.1332], ["Ce", "4c", 0.0139, 0.0047, 0.639], ["Ce", "4c", 0.1777, 0.4421, 0.8019], ["Ce", "4c", 0.1798, 0.4254, 0.3051], ["Ce", "4c", 0.1895, 0.4665, 0.5643], ["Ce", "4c", 0.1928, 0.4664, 0.0674], ["Ga", "2a", 0, 0.4446, 0], ["Ga", "2b", 0, 0.4416, 0.5], ["Ga", "4c", 0.0003, 0.4436, 0.2487], ["Ga", "4c", 0.0938, 0.7283, 0.5925], ["Ga", "4c", 0.0941, 0.7288, 0.3429], ["Ga", "4c", 0.0955, 0.7275, 0.0964], ["Ga", "4c", 0.0952, 0.7277, 0.8473], ["Ge", "4c", 0.1658, 0.1326, 0.4107], ["Ge", "4c", 0.1667, 0.1334, 0.6713], ["Ge", "4c", 0.1666, 0.1352, 0.1737], ["Ge", "4c", 0.1669, 0.1355, 0.9094], ["O", "2a", 0, 0.8078, 0], ["O", "2b", 0, 0.8125, 0.5], ["O", "4c", 0.0009, 0.8102, 0.7522], ["O", "4c", 0.0781, 0.0579, 0.3414], ["O", "4c", 0.0794, 0.0607, 0.5579], ["O", "4c", 0.0805, 0.0567, 0.068], ["O", "4c", 0.0815, 0.0588, 0.8514], ["O", "4c", 0.0873, 0.5451, 0.5848], ["O", "4c", 0.0878, 0.545, 0.8411], ["O", "4c", 0.0888, 0.5447, 0.0901], ["O", "4c", 0.0886, 0.5454, 0.3371], ["O", "4c", 0.163, 0.1106, 0.7867], ["O", "4c", 0.1704, 0.2991, 0.4438], ["O", "4c", 0.1718, 0.1554, 0.2977], ["O", "4c", 0.1716, 0.3013, 0.1498], ["O", "4c", 0.1731, 0.3026, 0.661], ["O", "4c", 0.1729, 0.3041, 0.9336], ["O", "4c", 0.2461, 0.0367, 0.512], ["O", "4c", 0.248, 0.0419, 0.7281], ["O", "4c", 0.2478, 0.0428, 0.233], ["O", "4c", 0.2485, 0.0455, 0.0157], ["S", "4c", 0.0081, 0.3158, 0.1323], ["S", "4c", 0.0097, 0.3175, 0.6356], ["S", "4c", 0.1537, 0.8087, 0.2788], ["S", "4c", 0.1552, 0.7939, 0.7801], ["S", "4c", 0.16, 0.7824, 0.5341], ["S", "4c", 0.1638, 0.7797, 0.0399]], "relaxed_in": "r²SCAN", "starting_structure": "a measured one, from a paper's table"}, "notes_on_the_results": {"notes": ["It was stopped before it finished."]}, "run_times": {"this_calculation": ["VASP, HLE17 ground state and band-edge search, including its r²SCAN start, unfinished (84 atoms, 18 k-points, spin-polarised): 20 h on 60 vCPUs (AMD EPYC)."]}}